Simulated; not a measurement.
{"property": "formation energy and charge levels of a defect in a 2D semiconductor or insulator", "host": "monolayer WSe₂ (2H)", "formula": "WSe2", "defect": "an interstitial of Li inside the layer", "symbol": "Li_i", "series": ["Interstitials in monolayer WSe₂, with what is put in changing", "Monolayers with Li as an interstitial, with the host changing"], "method": "Plane-wave PAW DFT in our DFT code, on a free-standing monolayer that repeats only in its plane, with no symmetry and no vibrations. r²SCAN+rVV10 made 83 rough relaxations in a cell of 48 sites at one k-point, from different sites, remade bonds, random moves and net spins, and from the lowest neutral shapes among 120 relaxations in the learned potential PET-MAD and in another. r²SCAN+rVV10 relaxed the lowest few at each charge in the main cell of 108 sites at Γ, and HSE06, which has no dispersion here, relaxed the lowest few of those, and each charge's shape at the next. r²SCAN+rVV10 also tried HSE06's lowest. rev-vdW-DF2 relaxed only r²SCAN+rVV10's lowest, or failing that HSE06's. Each of these three functionals has its own lattice, which is held. Forces were brought under 0.025 eV/Å. The charges from −2 to +2 were tried. The screened hybrid is a single point on HSE06's structure. It is r²SCAN with a share of exact exchange that follows the sheet's calculated screening, from 6% at short range to 100% at long range. Spin–orbit coupling is only in the values that name it, which are single points with any moment along the normal. Each listed charge's lowest state in the main cell was tested by our DFT code's search for lower electronic states. A charged cell is corrected to a lone defect by our own form of the dielectric-slab correction (after Komsa and others, Phys. Rev. X 4, 031044), with r²SCAN+rVV10's static polarisabilities and the far atoms' potentials.", "lab_check_and_known_error": "This kind missed its lab check for levels, sites and ionisation energies, and passed it for the type of doping. The levels were measured by tunnelling in Mo and W dichalcogenides on substrates, while these sheets are free, and are themselves uncertain by 0.1 to 0.35 eV. With spin–orbit shifts added, HSE06's one-electron levels missed 21 measured depths by 0.30 eV on average (14% of the gap, against a mark of 10%), mostly by being shallower, and ordered 87% of clearly different pairs rightly. Its charge transition levels missed 12 by 0.29 eV (15%), the screened hybrid's by 0.27 (14%), and both ordered only 55% rightly. HSE06 had the measured type of doping in 24 of 26 cases, and the site, shape or spin in 10 of 14, some of them measured on thicker crystals, and two hosts' ionisation energies missed by 3% on average. Before doubtful measurements were set aside those were 25 of 29, 10 of 15 and, for three hosts, 6%. No formation energy was checked against a measurement. In r²SCAN+rVV10, and mostly in Mo and W dichalcogenides, a cell about twice as large moved formation energies and levels by 0.02 eV on average (under 1% of the mean energy or gap), though a shallow carrier's can move by 0.2. In that functional VASP repeated 49 formation energies to 0.02 eV on average (0.7% of their mean size), and 99 levels to under 0.01 eV (0.3% of the gap). In 59 cases from across this kind, a search with three times the starts found an HSE06 state that was over 0.1 eV lower (4% of a typical gap) at 10 of 195 charges, by up to 0.85 eV, though at none in a Mo or W dichalcogenide.", "definitions": "A defect counts as named while its guests stay near their sites and no other atom leaves its own by most of a bond. Other defects of the same atoms, such as swaps, weren't searched in full. Charge transition levels are thermodynamic, between the lowest shapes and spins found at each charge, and include the weakly screened energy of charging a sheet in vacuum. Of the band gaps, only the screened hybrid's and G₀W₀'s have that energy too, so a level just beyond another method's edge (a negative depth) can be inside a free sheet's gap. The screened hybrid's depths can be a few tenths of an eV too large, as its gap is mostly wider than G₀W₀'s and lacks spin–orbit coupling. A substrate or a dielectric would narrow the gap, and make donors and acceptors shallower. A carrier spreads over the cell if its mean weight on the outer half of the atoms is over 60% of that on all. A charge that is only such a carrier isn't counted, and a method that doesn't hold a charge has no value for its levels. A defect that is positive at mid-gap acts as a donor, and one that is negative as an acceptor, while a neutral one may still be a deep trap. There two charges are given where a level lies within 0.1 eV, and a neutral defect's spread carrier counts as given up. The screening length is 2π times the in-plane polarisability. One-electron levels are Kohn–Sham eigenvalues above that method's valence band, aligned by the far atoms with no charge correction. They're among the ten bands on either side of the last filled one, less those that spread over the cell. Without spin or spin–orbit coupling each holds two electrons. HSE06's solid reservoirs have r²SCAN+rVV10's cells, which are scaled to its own minimum unless they hold layers, chains or molecules. In a limit that is rich in one of the host's elements, the monolayer sets the other's, and no further compound is considered. A method in which the monolayer is unstable against its elements has no such limits. Heights count from the bent sheet, and nearest atoms are in Å from the defect's middle, with z along the normal. Moments are Hirshfeld's. A small v is a vacancy.", "notes": ["In HSE06 and r²SCAN+rVV10 neutral Li_i is metastable, since the same atoms are lower as another defect, which is described at the end. No barrier between them was calculated, and no other neutral value is of that form.", "Li_i(0) has another spin within 0.05 eV in HSE06, so its spin is undecided.", "Li_i(-1) has another spin within 0.05 eV in HSE06, so its spin is undecided.", "At the charge +2 the atoms ended in HSE06 as another defect than when neutral, or didn't settle, so the levels and the stable charges leave it out.", "At the charge +1 the atoms ended in HSE06 as another defect than when neutral, or didn't settle, so the levels and the stable charges leave it out."], "host_values": {"lattice_constants_Å": {"HSE06": [3.287], "r²SCAN+rVV10": [3.299], "rev-vdW-DF2": [3.304]}, "bonds_in_HSE06_Å": {"W–Se": [2.52]}, "band_gap_eV": {"HSE06": 2.08, "screened hybrid": 2.58, "r²SCAN+rVV10": 1.7, "rev-vdW-DF2": 1.6, "r²SCAN+rVV10 with spin–orbit coupling": 1.41, "G₀W₀ from r²SCAN, on HSE06's structure": 2.35}, "valence_band_from_the_vacuum_eV": {"HSE06": -5.47, "screened hybrid": -5.77, "r²SCAN+rVV10": -5.34, "rev-vdW-DF2": -5.31, "r²SCAN+rVV10 with spin–orbit coupling": -5.09}, "static_screening_length_in_r²SCAN+rVV10_Å": 44.1, "formation_energy_eV_per_formula_unit": {"HSE06": -1.94, "r²SCAN+rVV10": -1.62, "rev-vdW-DF2": -1.48}}, "formation_energy_when_neutral_eV": {"caution": "Some of these results are doubtful; see the notes after them.", "from bcc Li": {"HSE06": 3.37, "r²SCAN+rVV10": 3.34, "rev-vdW-DF2": 3.52}, "notes_on_the_results": {"caution": ["At the charge 0 the same atoms were 2.9 eV lower as another defect, in HSE06, which isn't counted."]}}, "energy_released_as_the_free_neutral_atom_joins_the_sheet_eV": {"HSE06": -1.82, "r²SCAN+rVV10": -1.72, "rev-vdW-DF2": -1.96}, "charge_with_the_Fermi_level_at_mid_gap": {}, "charges_stable_within_the_gap": {"HSE06": [0, -1], "screened hybrid": [0, -1]}, "charge_transition_levels": [{"transition": "(0/-1)", "caution": "Some of these results are doubtful; see the notes after them.", "from_the_vacuum_eV": {"HSE06": -3.91, "screened hybrid": -3.94, "r²SCAN+rVV10": -4.03, "rev-vdW-DF2": -4.25, "r²SCAN+rVV10 with spin–orbit coupling": -4.01}, "above_the_valence_band_eV": {"HSE06": 1.57, "screened hybrid": 1.82, "r²SCAN+rVV10": 1.32, "rev-vdW-DF2": 1.07, "r²SCAN+rVV10 with spin–orbit coupling": 1.08}, "below_the_conduction_band_eV": {"HSE06": 0.51, "screened hybrid": 0.75, "r²SCAN+rVV10": 0.39, "rev-vdW-DF2": 0.53, "r²SCAN+rVV10 with spin–orbit coupling": 0.33}, "notes_on_the_results": {"caution": ["At the charge 0 the same atoms were 2.9 eV lower as another defect, in HSE06, which isn't counted. At the charge -1 the same atoms were 2.1 eV lower as another defect, in r²SCAN+rVV10's rough search, which isn't counted."]}}, {"transition": "(-1/-2)", "caution": "Some of these results are doubtful; see the notes after them.", "from_the_vacuum_eV": {"HSE06": -3.11, "screened hybrid": -3.13, "r²SCAN+rVV10": -3.15, "rev-vdW-DF2": -3.29, "r²SCAN+rVV10 with spin–orbit coupling": -3.19}, "above_the_valence_band_eV": {"HSE06": 2.37, "screened hybrid": 2.63, "r²SCAN+rVV10": 2.19, "rev-vdW-DF2": 2.03, "r²SCAN+rVV10 with spin–orbit coupling": 1.9}, "below_the_conduction_band_eV": {"HSE06": -0.29, "screened hybrid": -0.06, "r²SCAN+rVV10": -0.49, "rev-vdW-DF2": -0.43, "r²SCAN+rVV10 with spin–orbit coupling": -0.49}, "notes_on_the_results": {"caution": ["At the charge -1 the same atoms were 2.1 eV lower as another defect, in r²SCAN+rVV10's rough search, which isn't counted."]}}], "agreement_of_the_methods": "HSE06, r²SCAN+rVV10 and rev-vdW-DF2 agree on the sign of the formation energy from the elements, and span 0.18 eV, or 5% of the largest. From the vacuum, the 4 functionals' (0/-1) levels span 0.34 eV, or 16% of HSE06's gap. From the vacuum, the 4 functionals' (-1/-2) levels span 0.18 eV, or 9% of HSE06's gap.", "states": [{"charge": 0, "method": "HSE06", "net_spin_μB": 3, "structure": "One Li lies in the sheet's middle plane, in a hollow, with 3 W at 2.26 Å and 6 Se at 2.47 Å.", "largest_moments_μB": ["W 0.77", "W 0.77", "W 0.77", "Li 0.09"], "Bader_charges_e": ["Li +0.79"], "one_electron_levels_in_the_gap_eV": {"HSE06": ["0.05 (×2): up, filled, 60% on W, 34% on Se, 6% on Li", "1.40: down, empty, 63% on W, 32% on Se", "1.66 (×2): down, empty, 65% on W, 29% on Se, 6% on Li"], "r²SCAN+rVV10 with spin–orbit coupling": ["0.10: filled", "0.76: empty", "0.90: empty", "1.09: empty"]}, "nearest_atoms": ["Li 0.00 0.00 -0.01", "W -1.96 -1.13 0.00", "W 1.96 -1.13 0.00", "W 0.00 2.26 0.00", "Se -1.64 0.95 -1.59", "Se 0.00 -1.89 -1.59", "Se 1.64 0.94 -1.59", "Se -1.64 0.95 1.58", "Se 1.64 0.94 1.58", "Se 0.00 -1.89 1.58", "W 3.33 1.92 0.00", "W -3.33 1.92 0.00", "W 0.00 -3.84 0.00"], "next_states_found": [{"higher_by_eV": {"HSE06": 0.02}, "net_spin_μB": 1, "structure": "One Li lies in the sheet's middle plane, in a hollow, with 3 W at 2.25 (×2) and 2.27 Å and 6 Se at 2.45 (×2) and 2.48 (×4) Å. Its moments are opposed (a broken-symmetry state), so this isn't a true gap between multiplets."}]}, {"charge": -1, "method": "HSE06", "net_spin_μB": 2, "structure": "One Li lies in the sheet's middle plane, in a hollow, with 3 W at 2.26 Å and 6 Se at 2.46 Å.", "largest_moments_μB": ["W 0.71", "W 0.71", "W 0.15", "W 0.06", "Li 0.06"], "Bader_charges_e": ["Li +0.79"], "one_electron_levels_in_the_gap_eV": {"HSE06": ["0.08: up, filled, 67% on W, 31% on Se", "0.28: up, filled, 59% on W, 35% on Se, 6% on Li", "0.77: up, filled, 64% on W, 29% on Se, 7% on Li", "0.94: down, filled, 64% on W, 31% on Se, 5% on Li", "1.60: down, empty, 64% on W, 30% on Se, 6% on Li", "1.71: down, empty, 65% on W, 29% on Se, 6% on Li"], "r²SCAN+rVV10 with spin–orbit coupling": ["0.16 (×2): filled", "0.42: filled", "0.72: filled", "0.92: empty", "1.12: empty"]}, "charge_correction_eV": 0.75, "nearest_atoms": ["Li 0.00 0.00 0.00", "W -1.96 -1.13 0.00", "W 1.96 -1.12 0.00", "W 0.01 2.26 0.00", "Se -1.62 0.95 1.58", "Se -1.62 0.95 -1.58", "Se 0.01 -1.88 -1.58", "Se 0.01 -1.88 1.58", "Se 1.64 0.94 -1.59", "Se 1.64 0.94 1.59", "W -3.31 1.91 0.00", "W 0.00 -3.82 0.00", "W 3.33 1.92 0.00"], "next_states_found": [{"higher_by_eV": {"HSE06": 0.02}, "net_spin_μB": 0, "structure": "One Li lies in the sheet's middle plane, in a hollow, with 3 W at 2.24 and 2.27 (×2) Å and 6 Se at 2.44 (×4) and 2.52 (×2) Å. Its moments are opposed (a broken-symmetry state), so this isn't a true gap between multiplets."}, {"higher_by_eV": {"HSE06": 0.18}, "net_spin_μB": 0, "structure": "One Li lies in the sheet's middle plane, in a hollow, with 3 W at 2.14 and 2.27 (×2) Å and 6 Se at 2.35 (×4) and 2.78 (×2) Å. Of the host's atoms, these have drawn together: W–W from 3.29 to 2.93 Å (×2)."}]}, {"charge": -2, "method": "HSE06", "net_spin_μB": 1, "structure": "One Li lies in the sheet's middle plane, in a hollow, with 3 W at 2.26 (×2) and 2.30 Å and 6 Se at 2.39 (×2) and 2.48 (×4) Å.", "largest_moments_μB": ["W 0.63", "W 0.08", "W 0.07", "W 0.07"], "Bader_charges_e": ["Li +0.79"], "one_electron_levels_in_the_gap_eV": {"HSE06": ["0.35: up, filled, 62% on W, 34% on Se", "0.90: up, filled, 64% on W, 31% on Se, 5% on Li", "0.95: up, filled, 63% on W, 30% on Se, 7% on Li", "0.92: down, filled, 63% on W, 33% on Se", "1.02: down, filled, 63% on W, 30% on Se, 7% on Li", "1.75: down, empty, 65% on W, 30% on Se, 5% on Li"], "r²SCAN+rVV10 with spin–orbit coupling": ["0.32: filled", "0.57: filled", "0.70: filled", "0.77 (×2): filled", "1.12: empty"]}, "charge_correction_eV": 3.0, "nearest_atoms": ["Li 0.00 0.00 0.00", "W 2.00 -1.07 0.00", "W -2.00 -1.06 0.00", "W 0.00 2.30 0.00", "Se 0.00 -1.80 1.57", "Se 0.00 -1.80 -1.57", "Se 1.62 1.00 -1.58", "Se 1.62 1.00 1.58", "Se -1.63 1.01 1.58", "Se -1.63 1.01 -1.58", "W 0.00 -3.75 0.00", "W 3.31 1.96 0.00", "W -3.31 1.96 0.00"]}], "lowest_neutral_shapes_of_the_search": [{"method": "r²SCAN+rVV10, roughly, in the small cell", "above_the_lowest_eV": 0.0, "net_spin_μB": 1, "structure": "One Li lies in the sheet's middle plane, in a hollow, with 3 W at 2.25 (×2) and 2.27 Å and 6 Se at 2.44 (×2) and 2.50 (×4) Å."}, {"method": "r²SCAN+rVV10, roughly, in the small cell", "above_the_lowest_eV": 1.14, "net_spin_μB": 1, "structure": "One W lies in the sheet's middle plane, in a hollow, with 1 Li at 2.39 Å, 6 Se at 2.48 (×2), 2.54 (×2) and 2.69 (×2) Å and 4 W at 2.50, 2.54, 3.64 and 3.87 Å. One Li lies 0.09 Å along the normal and 1.11 Å sideways from a site of W, with 4 Se at 2.29, 2.31, 2.44 and 2.56 Å and 4 W at 2.39, 2.44, 2.68 and 3.32 Å. From it, that site's other neighbours are 2 Se at 3.56 and 3.68 Å. Of the host's atoms, these have drawn together: W–W from 3.30 to 2.92 Å."}], "the_same_neutral_atoms_as_another_defect": {"lower_by_eV": {"HSE06": 2.85, "r²SCAN+rVV10": 3.02}, "method": "HSE06", "net_spin_μB": 1, "structure": "One Li lies 1.49 Å beyond the sheet's outer plane of atoms, in line with a site of W along the normal, with 3 Se at 2.46 Å and 1 W at 3.13 Å."}, "run_times": ["r²SCAN+rVV10 single point in our DFT code (48 atoms): 18 s on 4 vCPUs (AMD EPYC).", "r²SCAN+rVV10 rough relaxations of the search, up to eight in turn, in our DFT code, 18 runs (49 atoms): 140 to 3,715 s each on 4 vCPUs (AMD EPYC, Intel Xeon).", "relaxations with a learned potential, and not DFT (49 atoms): 12 s on one shared H100.", "relaxations with the learned potential PET-MAD, and not DFT (49 atoms): 221 s on 16 vCPUs (AMD EPYC).", "r²SCAN+rVV10 single point in our DFT code, 7 runs (108 to 109 atoms): 36 to 91 s each on 16 vCPUs (AMD EPYC, AMD EPYC 9R45).", "r²SCAN+rVV10 relaxation in our DFT code, 11 runs (109 atoms): 99 to 1,667 s each on 16 vCPUs (AMD EPYC, Intel Xeon).", "HSE06 single point in our DFT code (108 atoms): 14 s on one H200.", "HSE06 relaxation in our DFT code, 4 runs (109 atoms): 618 to 3,930 s each on 16 vCPUs (AMD EPYC, Intel Xeon).", "HSE06 relaxation in our DFT code, 8 runs (109 atoms): 12 to 36 s each on one H200.", "r²SCAN+rVV10 search for a lower electronic state in our DFT code, 7 runs (109 atoms): 204 to 1,405 s each on 16 vCPUs (AMD EPYC, AMD EPYC 9R45, Intel Xeon).", "HSE06 search for a lower electronic state in our DFT code, 4 runs (109 atoms): 36 to 69 s each on one H200.", "HSE06 search for a lower electronic state in our DFT code, 2 runs (109 atoms): 1,014 to 1,017 s each on 32 vCPUs (AMD EPYC, Intel Xeon).", "screened hybrid single point in our DFT code (108 atoms): 24 s on one H100.", "screened hybrid single point with a search for a lower electronic state in our DFT code, 2 runs (109 atoms): 3,123 to 5,200 s each on 32 vCPUs (AMD EPYC, Intel Xeon).", "rev-vdW-DF2 single point in our DFT code (108 atoms): 27 s on 16 vCPUs (AMD EPYC).", "rev-vdW-DF2 relaxation with a search for a lower electronic state in our DFT code, 5 runs (109 atoms): 126 to 744 s each on 16 vCPUs (AMD EPYC, Intel Xeon).", "r²SCAN+rVV10 spin–orbit single point in our DFT code (108 atoms): 14 s on one H100.", "r²SCAN+rVV10 spin–orbit single point with a search for a lower electronic state in our DFT code, 2 runs (109 atoms): 601 to 759 s each on 32 vCPUs (AMD EPYC, AMD EPYC 9755).", "screened hybrid single point with a search for a lower electronic state in our DFT code, 3 runs (109 atoms): 103 to 148 s each on one H200.", "r²SCAN+rVV10 spin–orbit single point with a search for a lower electronic state in our DFT code, 3 runs (109 atoms): 39 to 69 s each on one H200."]}